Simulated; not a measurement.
{"formula": "Ag3US4", "space_group": "P2/c", "property": "refractive index and optical absorption", "method": {"name": "r²SCAN by independent particles, moved to HSE06's gap, without excitons, local fields, phonons or spin–orbit coupling", "program": "dft", "known_error": "We have no test on magnets, and in our tests on 54 other crystals with direct gaps over 1.2 eV, it missed the refractive index measured below the gap by 3% on average."}, "notes": ["Spin–orbit coupling, which is left out, splits a partly filled f shell, and may change the gap and this spectrum markedly.", "The onsets share the error of HSE06's gap. We have no test on such magnets, and in our tests on four magnetic dioxides of actinides HSE06 missed the measured gap by 0.3 eV on average.", "The remaining notes are on the crystal's structure and ground state.", "A partly filled 5f shell has several states in r²SCAN, and a calculation can end in one that is up to 0.1 eV per atom above the lowest, with another gap and another ranking of the magnetic orders.", "The ground state's moments on uranium are the spins alone, without the orbital moments that spin–orbit coupling brings. The real moments on uranium, and their order, may be quite different, or they may vanish.", "r²SCAN puts the filled 5f levels of uranium too high and the empty ones too low, so the real gap may be much wider than r²SCAN's.", "r²SCAN can choose the wrong magnetic order, or give one to a crystal that really has none."], "caution": "Some of these results are doubtful; see the notes after them.", "structure": {"cell": {"a": 6.588, "b": 7.761, "c": 6.796, "beta": 110.19}, "sites": [["Ag", "2e", 0, 0.1348, 0.25], ["Ag", "2e", 0, 0.6375, 0.25], ["Ag", "2f", 0.5, 0.3769, 0.25], ["U", "2f", 0.5, 0.8494, 0.25], ["S", "4g", 0.2425, 0.3753, 0.5118], ["S", "4g", 0.2697, 0.1093, 0.0003]], "relaxed_in": "r²SCAN", "starting_structure": "a guess, made by putting other elements into another crystal's structure, and relaxing or resizing it with learned potentials"}, "values": {"refractive_index_at_long_wavelengths": 3.38, "electronic_permittivity": 11.4, "refractive_index_at_589_nm": 3.12, "refractive_index_at_589_nm_by_polarisation": {"at 8° from c": 2.96, "along b": 3.21, "nearly perpendicular to the bc plane": 3.21}, "birefringence_at_long_wavelengths": 0.334, "birefringence_at_589_nm": 0.251, "abbe_number": null, "onset_of_direct_absorption_at_1_per_μm_eV": 0.97, "onset_above_band_gap_eV": 0.04, "onset_of_direct_absorption_at_10_per_μm_eV": 1.5, "direct_absorption_at_589_nm_per_μm": 28, "efficiency_of_an_ideal_solar_cell_0.5_μm_thick_by_direct_absorption_percent": 29.7}, "ground_state": {"method": "r²SCAN", "program": "dft", "energy_above_hull_meV_per_atom": 0, "magnetic_order": "antiferromagnetic"}, "notes_on_the_results": {"notes": ["Every transition is moved up by 0.65 eV, which makes the least direct gap 0.95 eV, as in HSE06. That is also its band gap, to within 0.02 eV.", "The transition across r²SCAN's least direct gap is weak: its Kane energy 2|p|²/m is 0.04 eV, as a mean over polarisations. That is summed over the 2 transitions within about 0.03 eV of the lowest. No transition at that point up to 3.0 eV higher has a mean Kane energy of 1 eV.", "Some polarisation reaches 1 per μm at 0.95 eV, and at 1.19 eV all of them do, a spread of 0.25 eV. The first polarisation lies at 33° from c and the last at 20° from a, 82° apart.", "Up to 8 eV, the mean ε₂, smoothed by 0.1 eV, has peaks of 9.4 at 1.8 eV, 7.7 at 2.8 eV and 9.0 at 6.3 eV.", "Light of 589 nm lies above the direct gap, so the index there is the real part of a complex one, which we haven't tested and which can change fast with the wavelength. The mean index doesn't rise from 656 nm to 486, where it is 3.39 and 3.03, so it has no Abbe number.", "Sunlight (AM1.5G) offers 51.6 mA/cm² above the band gap of 0.93 eV, of which a film 500 nm thick on a mirror, with no reflection at its front, absorbs 49.9. With only the radiative loss of a perfect absorber with that gap, a film's efficiency would be 29.7%. That is as uncertain as the absorption near the edge.", "The shift exceeds the gap that it corrects, so the strength of the absorption near the edge is uncertain. Where that absorption is strong, the index is uncertain too, even at long wavelengths. In a magnet one shift for all transitions is crude, and those within an ion's own shell, which colour many such crystals, are missing. With uranium, spin–orbit coupling could lower the edge by anything from almost nothing to about 1.2 eV, and no value from this spectrum is corrected for that. If p, d or f levels of uranium form a band edge, spin–orbit coupling mixes them, which can brighten a weak or forbidden transition, though not one that parity forbids, and can shrink the spread between polarisations. r²SCAN misplaces the f levels of uranium, so the transitions from or to them are unreliable.", "The remaining notes are on the crystal's structure and ground state.", "The ground state's band edges weren't searched for again with spin–orbit coupling, so its gap with that may be too wide."]}, "run_times": {"this_property": ["HSE06 single point with band energies, 5 runs (32 atoms, 12 k-points, spin-polarised): from 14 min to 29 min (both of those: bands at 10 k-points) on 32 vCPUs (Intel Xeon), summing to 1.7 h.", "PBEsol+U single point, with its SCF unconverged (32 atoms, 4 k-points, spin-polarised): 2.8 min on 4 vCPUs (Intel Xeon).", "PBEsol+U single point, 2 runs (32 atoms, 4 k-points, spin-polarised): 73 s to 8.0 min each on 4 vCPUs (Intel Xeon).", "PBEsol+U search for the lowest filling of the orbitals (32 atoms, 4 k-points, spin-polarised, light settings): 12 min on 16 vCPUs (AMD EPYC).", "r²SCAN single point with independent-particle optics, 2 runs (32 atoms, 160 k-points, spin-polarised): 4.9 min (1 k-point for the optics, 87 empty bands) and 3.0 h (173 empty bands, k·p interpolation between the k-points) on 16 vCPUs (Intel Xeon).", "Together these used 109 vCPU-hours."]}}